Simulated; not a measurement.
{"formula": "Li2Sr2PuN4", "space_group": "C2/m", "property": "relaxed structure and formation energy", "method": {"name": "r²SCAN", "program": "dft", "known_error": "On compounds of Pa to Cm in our tests, with or without rVV10, it missed over 50 measured formation enthalpies by 0.07 to 0.08 eV per atom and 147 volumes by 2.2% on average."}, "notes": ["A learned potential took the relaxation's first steps, and DFT finished it. No distortion of lower symmetry was looked for, except any that an order of spins or orbitals brings, so the crystal may be unstable against one.", "The values with spin–orbit coupling rest on a further run, with no atom moved and the spins started along c. All the others leave it out. With Pa to Cm we haven't tested the coupling's effect on the formation energy against measurement, and it can differ much between functionals and between programs.", "The hull is built from a list of measured and predicted phases of these elements, in the same method. Most of those were relaxed by a learned potential and then loosely by DFT, which in a few left the potential's cell as it was.", "In our tests the cohesive energies of Th to Cm missed by up to 1 eV per atom.", "The density takes Pu's mass number as 244.", "A label such as N1 counts that element's sites, in the structure's order.", "The formation energy is relative to bcc Li, fcc Sr (ferromagnetic in r²SCAN, unlike the real metal; the moments lower that metal by about 8 meV per Sr atom), distorted δ-Pu (not its usual form, antiferromagnetic in r²SCAN, unlike the real metal) and N₂ molecules.", "Our list of phases has no other structure of this formula, so none was compared.", "A partly filled 5f shell has several states in r²SCAN, and a calculation can end in one that is up to 0.1 eV per atom above the lowest, with another gap and another ranking of the magnetic orders.", "The moments on plutonium are the spins alone, without the orbital moment, which opposes the spin and is usually as large or larger. The real moments on plutonium, and their order, may be quite different, or they may vanish.", "Plutonium has no stable isotope, so this crystal is radioactive.", "r²SCAN can choose the wrong magnetic order, or give one to a crystal that really has none."], "values": {"formation_energy_eV_per_atom": -0.873, "energy_above_hull_meV_per_atom": 52, "cohesive_energy_eV_per_atom": 4.11, "band_gap_eV": 0.38, "gap_is_direct": false, "least_direct_gap_eV": 0.44, "density_g_per_cm3": 6.79, "volume_Å3_per_atom": 13.29, "magnetic_order": "antiferromagnetic", "kind_of_order_is_decided_in_this_method": true, "net_moment_μB_per_formula_unit": 0.0, "formation_energy_with_spin_orbit_eV_per_atom": -0.919, "band_gap_with_spin_orbit_eV": 0.39, "dimensions_of_bonding": 3, "is_polar": false, "nearest_neighbours_Å": {"Li–N": 1.94, "Pu–N": 2.11, "Sr–N": 2.71}, "neighbours": {"Li": "4 N (1 at 1.94, 2 at 2.04 and 1 at 2.16 Å) [LiN₄ tetrahedron, uneven bonds, angles 101 to 116°]", "Sr": "7 N at 2.71 to 2.87 Å and 1 Li at 2.75 Å [1 more N at 3.49 Å]", "Pu": "6 N (2 at 2.11 and 4 at 2.28 Å) [PuN₆ octahedron, angles 82 to 98°]", "N1": "3 Li (2 at 2.04 and 1 at 2.16 Å), 1 Pu at 2.11 Å and 3 Sr (2 at 2.71 and 1 at 2.78 Å)", "N2": "1 Li at 1.94 Å, 2 Pu at 2.28 Å and 4 Sr (2 at 2.82 and 2 at 2.87 Å)"}, "shortest_distances_of_other_pairs_Å": {"Li–Li": 2.39, "Li–Pu": 2.81, "Sr–Sr": 3.16, "Sr–Pu": 3.28, "Pu–Pu": 3.46}, "lowest_mixture_of_other_formulas": [{"formula": "Sr4PuN5", "space_group": "I4", "share_of_atoms": 0.529, "formation_energy_eV_per_atom": -0.988, "structure_is_from": "Alexandria"}, {"formula": "Li2PuN2", "space_group": "P-3m1", "share_of_atoms": 0.238, "formation_energy_eV_per_atom": -1.065, "structure_is_by_analogy": true}, {"formula": "Li12PuN6", "space_group": "R-3", "share_of_atoms": 0.201, "formation_energy_eV_per_atom": -0.64, "structure_is_by_analogy": true}, {"formula": "SrN2", "space_group": "I4/mmm", "share_of_atoms": 0.032, "formation_energy_eV_per_atom": -0.654, "structure_is_from": "the Materials Project"}], "energy_above_that_mixture_meV_per_atom": 52}, "structure": {"cell": {"a": 12.129, "b": 3.457, "c": 6.181, "beta": 112.63}, "sites": [["Li", "4i", 0.32, 0, 0.0125], ["Sr", "4i", 0.1401, 0, 0.5727], ["Pu", "2a", 0, 0, 0], ["N", "4i", 0.1878, 0, 0.1671], ["N", "4i", 0.4854, 0, 0.2291]], "relaxed_in": "r²SCAN", "before_relaxation": {"source": "a calculated one from the Alexandria database", "space_group": "C2/m", "cell": {"a": 12.27, "b": 3.477, "c": 6.178, "beta": 112.38}, "sites": [["Li", "4i", 0.3199, 0, 0.011], ["Sr", "4i", 0.1409, 0, 0.5721], ["Pu", "2a", 0, 0, 0], ["N", "4i", 0.1884, 0, 0.1696], ["N", "4i", 0.4859, 0, 0.225]]}}, "notes_on_the_results": {"notes": ["Through its 4 N, Li shares edges with 2 Li, 3 Sr and 2 Pu, and corners with 2 Li (Li–N–Li 116°), 7 Sr and 1 Pu. Through its 7 N, Sr shares faces with 3 Sr and 1 Pu, edges with 3 Li, 4 Sr and 1 Pu, and corners with 7 Li and 6 Pu. Through its 6 N, Pu shares faces with 2 Sr, edges with 4 Li, 2 Sr and 2 Pu, and corners with 2 Li and 12 Sr.", "Its gap is called direct or indirect in the zone of the magnetic cell, which is twice as large as the crystal's primitive cell and folds its bands. r²SCAN puts the filled 5f levels of plutonium too high and the empty ones too low, so the real gap may be much wider than r²SCAN's.", "Spin–orbit coupling changes the gap by at most a third, and on average narrows the direct gaps by under a third of the least one, so the bands are taken not to be inverted by it."]}, "run_times": {"relaxation_and_ground_state": ["The learned potential PET-OMat, first guess at the structure, which DFT may not use (9 atoms): 10 s on 4 vCPUs (AMD EPYC).", "r²SCAN single point, 9 runs (9 atoms): from 15 s (160 k-points, light settings) to 61 s (240 k-points, spin-polarised, light settings) on 4 vCPUs (Intel Xeon), summing to 6.6 min.", "r²SCAN single point, 26 runs (spin-polarised): from 17 s (18 atoms, 100 k-points, light settings) to 5.5 min (36 atoms, 60 k-points, light settings) on 16 vCPUs (Intel Xeon), summing to 33 min.", "r²SCAN relaxation (9 atoms, 160 k-points, spin-polarised, 11 steps): 3.2 min on 16 vCPUs (Intel Xeon).", "r²SCAN single point with band energies, 4 runs (18 atoms, spin-polarised): from 26 s (54 k-points, bands at 15 k-points) to 72 s (216 k-points, bands at 45 k-points) on 16 vCPUs (Intel Xeon), summing to 3.6 min.", "r²SCAN+SOC single point with band energies, 2 runs (18 atoms, 54 k-points): 2.8 min (bands at 15 k-points) and 14 min (with a search for the band edges over many further k-points) on 16 vCPUs (Intel Xeon).", "Together these used 16 vCPU-hours."]}}